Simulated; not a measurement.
{"material": "Pm-3m PrHg(110) on Im-3m W(110)", "family": "joints between two conductors", "design": {"substrate": "W", "film": "PrHg", "fit": 1}, "method": "One abrupt interface between two stoichiometric slabs in vacuum, at 0 K, with the film strained to the substrate. Indices are on the axes of each space group's standard setting. Each crystal was relaxed beforehand in r²SCAN+rVV10 in VASP. The learned potential PET-MAD ranked its faces and endings, and with D3 chose the arrangement, and but for magnetic metals and some other magnets set the film's thinning and inner displacements and each slab's far face, which DFT holds as they are. r²SCAN+rVV10 in our DFT code (PAW, 480 eV, dipole correction) relaxed up to 6 Å on each side of the interface, and the same atoms of each slab alone, for up to three pairs of endings. The values are those of the pair with the highest work of separation less the cost of its two cuts, which is the potential's less what the bare slabs gain in DFT.", "check_against_measurements": {"summary": "The works were compared with published values for 30 pairs. The 6 pairs of solid elements, whose values rest on estimated surface energies, were 0.27 J/m² off (root mean square), but the 24 of a metal on a carbide, nitride or boride, mostly measured as liquid drops and then raised by 28% (the median by which the solid metals' calculated surface energies exceed their liquids' measured surface tensions), were 1.3 J/m² too high on average, and their differences hardly beat predicting none (1.15 against 1.26 J/m²). The work functions of 41 faces, nearly all of elements, were 0.31 eV off, and 0.11 eV too low on average. Works between other compounds, and the distance, are unchecked. About a fifth of the library was added after this comparison: most of its magnets, ordered alloys and semimetals, every crystal of over 24 atoms, and those with Pr, Nd or a noble gas.", "properties": {"work of separation": {"bar": "missed, with an error in a change of 1.18 J/m², against a bar of 0.45 and 1.44 for predicting no change", "least_change_taken_as_resolved": "1.45 J/m²"}, "contact potential": {"bar": "missed, with an error in a change of 0.41 eV, against a bar of 0.30 and 0.82 for predicting no change", "least_change_taken_as_resolved": "0.45 eV"}}}, "warnings": ["The 4f electrons of Pr are held in the core, as for a trivalent atom, by pslibrary's PAW files with an added f projector that was set by agreement with VASP.", "Nothing tests how far the two crystals would react in time, or whether this interface could be grown. Other faces, endings or oxygen contents can give very different values."], "substrate": {"formula": "W", "space_group": "Im-3m", "lattice_lengths_A": [3.159, 3.159, 3.159], "face": "(110)", "cells_in_the_ending": 1, "outer_planes_before_relaxing": "W, W at 2.2 Å", "bare_work_function_eV": 4.99}, "film": {"formula": "PrHg", "space_group": "Pm-3m", "lattice_lengths_A": [3.825, 3.825, 3.825], "face": "(110)", "cells_in_the_ending": 1, "outer_planes_before_relaxing": "PrHg, PrHg at 2.7 Å", "on_the_relaxed_bare_face": "each element's outermost atom lies at a depth of 0.0 Å for Pr and 0.0 Å for Hg", "note": "The lattice lengths are the unstrained crystal's, and the bare levels the strained film's.", "bare_work_function_eV": 3.38}, "fit": "2 cells of PrHg(110) on 6 of W(110), with [1-10] along [1-1-1], in 42.3 Å² and 56 atoms; the film is strained by +1.1% and +1.1% in the plane and −1.0% along its normal", "values": {"work_of_separation_J_per_m2": 2.97, "shortest_distance_across_A": 2.82, "contact_potential_eV": -1.61}, "standard_errors": {}, "definitions": {"work_of_separation_J_per_m2": "The energy to part the interface into two relaxed slabs, with the film still strained.", "shortest_distance_across_A": "The shortest distance between an atom of the substrate and one of the film.", "contact_potential_eV": "The film's work function less the substrate's, on the bare faces that join."}, "search": ["the learned potential PET-MAD, with D3's dispersion, relaxed 32 placings, and has a work of separation of 3.16 J/m² for this one", "PrHg ends, before relaxing and in one cell of its face, in PrHg, PrHg at 2.7 Å", "the potential has no spin, and was given La in place of Pr"], "other_endings": [], "bonding": "shortest distance across 2.82 Å (Pr–W, the film's atom first); contacts within 1.17 times their covalent radii and 0.7 Å of both atoms' shortest: Pr–W 11.8 per nm² at 2.82–3.44 Å, Hg–W 14.2 per nm² at 2.84–3.21 Å", "structure": {"cell_A": [[-5.471, 0.0, 0.0], [0.0, -7.738, 0.0], [0.0, 0.0, 38.4]], "symbols": "W W W W W W W W W W W W W W W W W W W W W W W W W W W W W W W W W W W W Pr Hg Pr Hg Pr Hg Pr Hg Pr Hg Pr Hg Pr Hg Pr Hg Pr Hg Pr Hg", "substrate_atoms": 36, "positions_from_the_learned_potential_A": [[-2.73, -3.87, 6.85], [-3.65, -5.16, 9.01], [-2.74, -3.87, 11.23], [-3.65, -5.16, 13.47], [-2.74, -3.87, 15.71], [-3.7, -5.16, 17.92], [-3.65, -1.29, 6.85], [-4.56, -2.58, 9.01], [-3.65, -1.29, 11.23], [-4.56, -2.58, 13.47], [-3.63, -1.3, 15.71], [-4.53, -2.56, 17.93], [-5.47, -3.87, 6.85], [-0.91, -5.16, 9.01], [-5.47, -3.87, 11.23], [-0.91, -5.16, 13.47], [-0.0, -3.87, 15.7], [-0.94, -5.17, 17.92], [-0.91, -1.29, 6.85], [-1.82, -2.58, 9.01], [-0.91, -1.29, 11.23], [-1.82, -2.58, 13.47], [-0.92, -1.3, 15.69], [-1.77, -2.58, 17.93], [-1.82, -6.45, 6.85], [-2.73, -7.74, 9.01], [-1.82, -6.45, 11.23], [-2.74, -0.0, 13.47], [-1.84, -6.43, 15.71], [-2.74, -7.73, 17.97], [-4.56, -6.45, 6.85], [-5.47, -7.74, 9.01], [-4.56, -6.45, 11.23], [-5.47, -0.0, 13.47], [-4.55, -6.44, 15.69], [-0.0, -7.73, 17.78], [-5.21, -3.84, 31.55], [-2.47, -5.78, 31.42], [-2.47, -3.85, 28.72], [-5.2, -5.77, 28.9], [-5.2, -3.84, 26.02], [-2.47, -5.78, 26.02], [-2.45, -3.83, 23.18], [-5.18, -5.8, 23.37], [-5.42, -3.86, 20.62], [-2.6, -5.83, 20.48], [-5.21, -7.71, 31.55], [-2.47, -1.91, 31.42], [-2.47, -7.72, 28.72], [-5.2, -1.9, 28.9], [-5.2, -7.71, 26.02], [-2.47, -1.91, 26.02], [-2.45, -7.7, 23.21], [-5.16, -1.87, 23.35], [-5.43, -7.71, 20.49], [-2.78, -1.86, 20.49]], "relaxed_positions_A": [[-2.73, -3.87, 6.85], [-3.65, -5.16, 9.01], [-2.74, -3.87, 11.23], [-3.65, -5.16, 13.47], [-2.73, -3.87, 15.71], [-3.7, -5.17, 17.93], [-3.65, -1.29, 6.85], [-4.56, -2.58, 9.01], [-3.65, -1.29, 11.23], [-4.56, -2.58, 13.47], [-3.64, -1.3, 15.71], [-4.51, -2.54, 17.91], [-5.47, -3.87, 6.85], [-0.91, -5.16, 9.01], [-5.47, -3.87, 11.23], [-0.91, -5.16, 13.47], [0.0, -3.87, 15.71], [-0.94, -5.19, 17.92], [-0.91, -1.29, 6.85], [-1.82, -2.58, 9.01], [-0.91, -1.29, 11.23], [-1.83, -2.58, 13.47], [-0.92, -1.3, 15.7], [-1.77, -2.57, 17.93], [-1.82, -6.45, 6.85], [-2.73, -7.74, 9.01], [-1.82, -6.45, 11.23], [-2.73, 0.0, 13.46], [-1.83, -6.44, 15.71], [-2.74, -7.74, 17.99], [-4.56, -6.45, 6.85], [-5.47, -7.74, 9.01], [-4.56, -6.45, 11.23], [-5.47, -0.0, 13.46], [-4.54, -6.44, 15.7], [-0.0, -7.74, 17.78], [-5.33, -3.82, 31.41], [-2.59, -5.76, 31.29], [-2.59, -3.83, 28.59], [-5.32, -5.75, 28.77], [-5.33, -3.82, 25.88], [-2.59, -5.76, 25.88], [-2.52, -3.84, 23.14], [-5.25, -5.74, 23.33], [-5.38, -3.81, 20.54], [-2.56, -5.81, 20.47], [-5.33, -7.69, 31.41], [-2.59, -1.89, 31.29], [-2.59, -7.7, 28.59], [-5.32, -1.88, 28.77], [-5.33, -7.69, 25.88], [-2.59, -1.89, 25.88], [-2.53, -7.7, 23.15], [-5.21, -1.9, 23.3], [-5.37, -7.65, 20.6], [-2.74, -1.82, 20.49]], "largest_force_eV_per_A": 0.067}, "run_times": ["structure search with the learned potential PET-MAD and D3 (56 atoms): 90 s on 16 vCPUs (AMD EPYC).", "r²SCAN+rVV10 relaxation of a slab in our DFT code, 3 runs (20 to 56 atoms): 30 to 168 s each on 16 vCPUs (AMD EPYC).", "r²SCAN+rVV10 single point of a slab in our DFT code, 3 runs (20 to 56 atoms): 30 to 86 s each on 16 vCPUs (AMD EPYC)."]}